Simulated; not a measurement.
{"formula": "Ba2MgAu6Si", "space_group": "R-3m", "property": "Bader charges", "method": {"name": "r²SCAN, with Bader's analysis of the density", "program": "our DFT code", "known_error": "In our tests on over 100 crystals, our DFT code's and VASP's mean charges of an element differed by 0.01 e in the median, and by about 0.3 e at most, in perchlorates, where our DFT code's match a calculation with all the electrons."}, "notes": ["A Bader charge is not an oxidation state: in a salt it's usually smaller, and in an alloy it also counts how the atoms share the space.", "Our own script averages the atoms' charges, and gives any maximum of the density on a bond between two like atoms of a non-metal or metalloid to those atoms.", "Electrons between the atoms, as in an electride, count as an atom's unless the density has a maximum there.", "The values leave out spin–orbit coupling."], "structure": {"cell": {"a": 6.786, "c": 18.403}, "sites": [["Ba", "6c", 0, 0, 0.2861], ["Mg", "3a", 0, 0, 0], ["Au", "18h", 0.1405, 0.8595, 0.1141], ["Si", "3b", 0, 0, 0.5]], "relaxed_in": "r²SCAN", "starting_structure": "a calculated one from the Alexandria database"}, "values": {"mean_charges_e": {"Ba": 1.38, "Mg": 1.56, "Au": -0.9, "Si": 1.1}, "mean_basin_volumes_Å3": {"Ba": 28.3, "Mg": 6.2, "Au": 28.4, "Si": 11.5}}, "ground_state": {"method": "r²SCAN", "program": "our DFT code", "energy_above_hull_meV_per_atom": 85, "magnetic_order": "none"}, "run_times": {"this_property": ["Our DFT code, r²SCAN single point with Bader charges (10 atoms, 432 k-points): 40 s on 4 vCPUs (Intel Xeon)."]}}